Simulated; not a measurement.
{"formula": "Y2Au6In", "space_group": "P-3m1", "property": "optical response and colour of a metal", "method": {"name": "r²SCAN", "program": "dft", "known_error": "In our tests on 21 metals, its reflectance near 633 nm missed the measured one by 4 percentage points in the median, but by 19 to 28 in copper, TiN and AuAl₂, and in an earlier test by 38 in VN."}, "notes": ["The spectrum is that of independent particles, without local fields or spin–orbit coupling. The free electrons' damping isn't calculated, but taken as 0.1 eV. The transitions between bands are smeared by 0.1 eV, and their lifetimes, which would smooth peaks and dips, are left out.", "A reflectance is a flat surface's at normal incidence, and the colour is that of its mirror reflection in daylight. They and ε are means over polarisations. The film is free-standing and has that mean ε, and the sunlight is AM1.5G. The sphere is far smaller than the wavelength, and a value for a range is a mean over photon energy.", "r²SCAN puts the filled d bands of Au too high, so any transitions from them begin too low, in a true metal by some tenths of an eV.", "The lowest plasmon is taken as the first energy at which ε₁ rises through zero with an ε₂ under 2, or under 5 if that zero is sharp. The strongest peak of energy loss can lie far higher. Over 8 eV ε₁ often grazes zero, so the plasmon can be many eV wide, and another zero could have counted. Its energy hasn't been tested against measurement."], "structure": {"cell": {"a": 6.4, "c": 5.366}, "sites": [["Y", "2d", "1/3", "2/3", 0.1694], ["Au", "6i", 0.188, 0.812, 0.6782], ["In", "1a", 0, 0, 0]], "relaxed_in": "r²SCAN", "starting_structure": "a guess, made by putting other elements into a known structure and scaling its cell"}, "values": {"unscreened_plasma_energy_of_free_electrons_eV": 4.75, "least_unscreened_plasma_energy_over_polarisations_eV": 4.22, "polarisation_of_plasmon_and_onset": "across c", "lowest_plasmon_eV": 10.61, "interband_onset_eV": null, "reflectance_percent": {"450 nm": 57, "550 nm": 69, "633 nm": 68, "650 nm": 68}, "permittivity_at_633_nm": {"ε1": -12, "ε2": 17}, "interband_ε2": {"0.5 eV": 99, "0.75 eV": 85, "1 eV": 45, "1.25 eV": 29, "1.5 eV": 21, "2 eV": 16, "3 eV": 6.3, "5 eV": 7.6}, "plasmonic_quality_−ε1/ε2_at_633_nm": 0.7, "colour_CIELAB": {"L*": 86, "a*": -4, "b*": 9, "C*": 10}, "sunlight_absorbed_by_an_opaque_piece_percent": 30, "daylight_through_a_10_nm_film_percent": 29, "width_of_hyperbolic_range_eV": 0.0, "absorption_of_a_small_sphere_in_water_um2_per_um3": {"400 to 700 nm": 26, "700 to 1350 nm": 4.1}, "mean_interband_ε2_from_800_to_2500_nm": 53}, "ground_state": {"method": "r²SCAN", "program": "dft", "energy_above_hull_meV_per_atom": 89, "magnetic_order": "none"}, "notes_on_the_results": {"notes": ["The free electrons' plasma energy is 4.75 eV (5.0 across c and 4.2 along c). The plasmon is given for light polarised across c, where the crystal conducts best. That polarisation's ε₁ first rises through zero at 3.85 eV, but with an ε₂ of 7.4 that is too damped to count as a plasmon. The lowest zero that is sharp, or has little loss, is the plasmon at 10.61 eV.", "Up to 8 eV, the mean ε₂ of the transitions between bands has a local peak of 8.8 at 4.3 eV. For light polarised across c, the ε₂ of the transitions between bands is already over 1 at 0.3 eV, the lowest energy that is looked at, so no onset is given. A clear window, in which it stays under 1 just above the plasmon, is looked for only where the plasmon lies under 5 eV.", "At 633 nm, depending on the polarisation, it reflects 70% across c and 63% along c, a contrast of 7 points.", "Between 0.5 and 5 eV, a small sphere of it in water absorbs with its most prominent peak at 3.15 eV, where its cross-section for each volume is 53 μm² per μm³ and ε is −1.6 + 5.0i for the polarisation that absorbs most. By 5 eV that cross-section has risen further, to 70. The sphere's plasmon needs ε₁ near −3.5 and a small ε₂.", "From 4.09 eV to 4.77 eV, ε₁ is negative for one polarisation and positive for another, and that is the widest of several such stretches. But to count as hyperbolic it has to be larger in size than ε₂ in both, and no such range is 0.05 eV wide. Within that stretch it comes nearest at 4.35 eV, where ε is −1.5 + 8.1i across c and 1.8 + 9.7i along c."]}, "run_times": {"this_property": ["r²SCAN single point with independent-particle optics (9 atoms, 384 k-points, 142 bands, k·p interpolation between the k-points): 96 s on 4 vCPUs (AMD EPYC)."]}}